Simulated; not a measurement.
{"formula": "VPd3Pt4", "space_group": "C2/m", "property": "relaxed structure and formation energy", "method": {"name": "r²SCAN", "program": "dft", "known_error": "On magnetic metals in our tests, it missed measured formation enthalpies by 0.08 eV per atom and volumes by 2% on average. Its competing phases and elements may have used any of our builds. Put on one zero, their energies agreed within 0.13 meV per atom in nine of ten, but about one magnetic run in fifty ended in another state."}, "notes": ["A learned potential took the relaxation's first steps, and DFT finished it. No distortion of lower symmetry was looked for, except any that an order of spins or orbitals brings, so the crystal may be unstable against one.", "The values with spin–orbit coupling rest on a further run, with no atom moved and the spins started along c. All the others leave it out.", "The hull is built from a list of measured and predicted phases of these elements, in the same method. Most of those were relaxed by a learned potential and then loosely by DFT, which in a few left the potential's cell as it was.", "In our tests the cohesive energies of 22 transition metals missed by 0.4 eV per atom on average, and a compound carries its elements' errors in proportion.", "The states at the Fermi level are averaged over about 0.1 eV.", "A label such as Pd1 counts that element's sites, in the structure's order.", "The formation energy is relative to bcc V, fcc Pd (ferromagnetic in r²SCAN, unlike the real metal; the moments lower that metal by about 10 meV per Pd atom) and fcc Pt.", "Our list of phases has no other structure of this formula, so none was compared."], "caution": "Some of these results are doubtful; see the notes after them.", "values": {"formation_energy_eV_per_atom": -0.291, "energy_above_hull_meV_per_atom": 1, "cohesive_energy_eV_per_atom": 5.25, "band_gap_eV": 0.0, "states_at_fermi_level_per_eV_per_atom": 0.84, "unenhanced_sommerfeld_coefficient_mJ_per_K2_per_mol_of_atoms": 1.98, "density_g_per_cm3": 16.19, "volume_Å3_per_atom": 14.75, "magnetic_order": "antiferromagnetic", "kind_of_order_is_decided_in_this_method": false, "net_moment_μB_per_formula_unit": 0.0, "formation_energy_with_spin_orbit_eV_per_atom": -0.285, "band_gap_with_spin_orbit_eV": 0.0, "states_at_fermi_level_with_spin_orbit_per_eV_per_atom": 0.89, "dimensions_of_bonding": 3, "is_polar": false, "nearest_neighbours_Å": {"Pd–Pt": 2.69, "V–Pd": 2.7, "V–Pt": 2.73}, "neighbours": {"V": "4 Pd at 2.70 Å and 8 Pt (6 at 2.73 and 2 at 2.77 Å) [cuboctahedron]", "Pd1": "8 Pt (4 at 2.76, 2 at 2.78 and 2 at 2.80 Å) and 4 Pd at 2.79 Å [cuboctahedron]", "Pd2": "8 Pt at 2.69 to 2.84 Å, 2 V at 2.70 Å and 2 Pd at 2.79 Å [cuboctahedron]", "Pt1": "1 V at 2.73 Å, 7 Pd at 2.73 to 2.84 Å and 4 Pt (2 at 2.74 and 2 at 2.80 Å) [cuboctahedron]", "Pt2": "5 Pd at 2.69 to 2.80 Å, 4 Pt (2 at 2.72 and 2 at 2.74 Å) and 3 V (2 at 2.73 and 1 at 2.77 Å) [cuboctahedron]"}, "shortest_distances_of_other_pairs_Å": {"V–V": 3.86}, "lowest_mixture_of_other_formulas": [{"formula": "VPd4Pt3", "space_group": "Immm", "share_of_atoms": 0.5, "formation_energy_eV_per_atom": -0.276, "structure_is_from": "Alexandria"}, {"formula": "VPd5Pt6", "space_group": "Cmmm", "share_of_atoms": 0.25, "formation_energy_eV_per_atom": -0.221, "structure_is_by_analogy": true}, {"formula": "V2PdPt9", "space_group": "P4/mmm", "share_of_atoms": 0.25, "formation_energy_eV_per_atom": -0.394, "structure_is_from": "Alexandria"}], "energy_above_that_mixture_meV_per_atom": 1}, "structure": {"cell": {"a": 8.742, "b": 3.862, "c": 7.81, "beta": 116.5}, "sites": [["V", "2a", 0, 0, 0], ["Pd", "2c", 0, 0, 0.5], ["Pd", "4i", 0.4991, 0, 0.7581], ["Pt", "4i", 0.2482, 0, 0.3697], ["Pt", "4i", 0.2539, 0, 0.8795]], "relaxed_in": "r²SCAN", "before_relaxation": {"source": "a guess, made by putting other elements into another crystal's structure, and relaxing or resizing it with learned potentials", "space_group": "C2/m", "cell": {"a": 8.768, "b": 3.872, "c": 7.79, "beta": 116.43}, "sites": [["V", "2a", 0, 0, 0], ["Pd", "2c", 0, 0, 0.5], ["Pd", "4i", 0.4984, 0, 0.7583], ["Pt", "4i", 0.2476, 0, 0.3697], ["Pt", "4i", 0.2523, 0, 0.8786]]}}, "notes_on_the_results": {"notes": ["The relaxed crystal is itself among the listed phases, one built by analogy with a form of Pd₃Pt₄Cu.", "The magnetic order is undecided, since the lowest states are too close to rank with confidence. DFT often gives a metal weak moments that the real one lacks, so this one's may not be real."]}, "run_times": {"relaxation_and_ground_state": ["The learned potential PET-OMat, first guess at the structure, which DFT may not use (8 atoms): 9 s on 4 vCPUs (AMD EPYC).", "r²SCAN single point, 2 runs (8 atoms): 15 s (400 k-points, light settings) and 24 s (100 k-points, spin-polarised) on 4 vCPUs (AMD EPYC).", "r²SCAN single point, 20 runs: from 10 s (8 atoms, 400 k-points, spin-polarised, light settings) to 2.1 min (32 atoms, 144 k-points, spin-polarised, light settings) on 16 vCPUs (AMD EPYC), summing to 11 min.", "r²SCAN relaxation (8 atoms, 375 k-points, spin-polarised, 5 steps): 26 s on 16 vCPUs (AMD EPYC).", "r²SCAN single point, 2 runs (spin-polarised): 39 s (8 atoms, 1,024 k-points) and 4.8 min (32 atoms, 256 k-points) on 16 vCPUs (AMD EPYC).", "r²SCAN single point with band energies, 2 runs (16 atoms, 512 k-points, bands at 226 k-points, spin-polarised): 2.3 to 2.6 min each on 16 vCPUs (AMD EPYC).", "r²SCAN single point with density of states (16 atoms, 96 k-points, 768-point k-mesh for the density of states, spin-polarised): 66 s on 16 vCPUs (AMD EPYC).", "r²SCAN+SOC single point with density of states (16 atoms, 96 k-points, 768-point k-mesh for the density of states): 5.3 min on 16 vCPUs (AMD EPYC).", "Together these used 7.7 vCPU-hours."]}}